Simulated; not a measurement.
{"formula": "Y2TiAu3Al4", "space_group": "P-4m2", "property": "plasma frequency and Fermi velocity", "method": {"name": "r²SCAN", "program": "The DFT code and BoltzTraP2 26.3.1", "known_error": "In our tests on 28 metals, its plasma frequencies missed the measured ones by 13% in the median and were mostly too high, most of all in the magnets Fe and FeSn, at 1.7 and 2.6 times the measured."}, "notes": ["BoltzTraP2 interpolated the bands from 2352 irreducible k-points. The sums over the Fermi surface are at 300 K, without spin–orbit coupling. The plasma frequency is Drude's, unscreened. All electrons are taken to have one mean free path λ, which isn't calculated. Correlations that make electrons heavier are left out.", "These are the figures of the magnetic order that is given, and can change much with that order."], "caution": "The crystal's structure or ground state is in some doubt; see the notes after the results.", "values": {"plasma_frequency_eV": 2.2, "rms_fermi_velocity_1e5_m_per_s": 2.88, "resistivity_times_mean_free_path_1e-16_ohm_m2": 32.6, "lowest_plasma_frequency_eV": 1.27, "highest_plasma_frequency_eV": 2.54, "resistivity_times_mean_free_path_along_best_axis_1e-16_ohm_m2": 25.6, "resistivity_times_mean_free_path_along_worst_axis_1e-16_ohm_m2": 72.0}, "structure": {"cell": {"a": 4.183, "c": 11.212}, "sites": [["Y", "2g", 0, 0.5, 0.2496], ["Ti", "1a", 0, 0, 0], ["Au", "1b", 0.5, 0.5, 0], ["Au", "2g", 0, 0.5, 0.6339], ["Al", "1c", 0.5, 0.5, 0.5], ["Al", "1d", 0, 0, 0.5], ["Al", "2g", 0, 0.5, 0.8557]], "relaxed_in": "r²SCAN", "starting_structure": "a calculated one from the Alexandria database"}, "ground_state": {"method": "r²SCAN", "program": "dft", "energy_above_hull_meV_per_atom": 77, "magnetic_order": "antiferromagnetic"}, "notes_on_the_results": {"notes": ["The plasma frequency is 2.54 eV in the ab plane and 1.27 along c, with a root mean square of 2.20. On their own k-mesh, these sums have 0.44 states per eV and atom at the Fermi level.", "The resistivity times λ is 25.6 × 10⁻¹⁶ Ω m² in the ab plane and 72.0 along c, with a harmonic mean of 32.6.", "The remaining notes are on the crystal's structure and ground state.", "DFT often gives a metal weak moments that the real one lacks, so this one's may not be real."]}, "run_times": {"this_property": ["r²SCAN single point with band energies, 14 runs (20 atoms, 288 k-points, spin-polarised): from 60 s (bands at 30 k-points) to 6.0 min (bands at 784 k-points) on 16 vCPUs (Intel Xeon), summing to 44 min.", "BoltzTraP2, band interpolation and Boltzmann transport, 6 runs (20 atoms, 18 bands): from 4 s (30 irreducible k-points) to 46 s (2,352 irreducible k-points) on 4 vCPUs (AMD EPYC), summing to 74 s.", "Together these used 12 vCPU-hours."]}}